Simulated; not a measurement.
{"series": "The structure and bands of amorphous In–Ga–Zn oxides with In:Ga = 1:1", "what_changes": "Zn's share of the cations, and the rate of cooling where the members' names differ in it", "about": "These values are gathered from the members' own records, and the series may have further members that aren't given here. A pair of members is compared in the methods that have both. The methods disagree on it if two put it in opposite orders, each by more than any stated margin, and it's otherwise too close to tell if one is within that margin. Signs are counted likewise. A percentage is null where the mean size is within the margin. Agreement between methods doesn't show that they're right.", "quantities": [{"quantity": "gap, in eV", "methods_and_checks": ["Plane-wave PAW calculations in the DFT code, on periodic amorphous cells of about 72 metal atoms, which a learned potential quenched and r²SCAN relaxed. The other methods are single points there, and the nuclei are at rest. DD-PBE0 has 1/ε∞ of exact exchange, and HISS is a double range-separated hybrid. DD-RSH-CAM has Thomas and Fermi's range here, counting the d shells, which isn't fitted to ε(q) as the published method's is. Each value is from six to eight cells, which the methods share, so they can agree on a difference that is only the cells' scatter. Cells that began to crystallise were dropped, and r²SCAN aged the rest by keeping the lower forms that passing defects set off. Real films are sputtered or grown, and not quenched. The gap is from the highest filled level to the lowest empty one. The former is a localised tail state, so it isn't a Tauc gap. Before any ageing, eight cells of InGaZnO₄ that were three times as large had mean gaps at Γ 11 ± 4% narrower in r²SCAN and 7 ± 2% in HSE06 than eight of this size (with standard errors). So the gap isn't converged in size, probably since a larger cell holds a deeper tail state. Against measured films, r²SCAN's densities of InGaZnO₄, In₂O₃ and Ga₂O₃ were 2.3% off and the peaks of six bond lengths 0.9% (root mean squares), within our bars of 5 and 2%. Ten measured gaps, of eight compositions from In:Ga:Zn 1:0:1 to Ga₂O₃, were compared with the nearest of ours. On average HSE06's were 21% too narrow, which misses our bar of 15%, r²SCAN's 56%, TASK's 25% and those of G₀W₀ on r²SCAN 6%, while HISS's were 8% too wide, DD-PBE0's 9% and DD-RSH-CAM's 34%. A measured gap is an extrapolated onset, which leaves out the tail states that set these. HSE06's changes with composition were off by 18% of the measured changes (0.14 eV), within our bar of 50%. With no bar set, for InGaZnO₄ and Ga₂O₃ the root of DD-PBE0's ε∞ was 3 to 5% under the refractive index at 620 to 980 nm, and that ε∞ with the ions' part was 1 and 10% over the static permittivity. The masses and edges weren't checked."], "members": [{"member": "In:Ga:Zn = 1:1:0, cooled at 10 K/ps", "note": "r²SCAN's standard error over 8 cells is 0.05. The two DD hybrids take 1/ε∞ = 0.275.", "r²SCAN": 1.61, "TASK": 2.63, "HSE06": 2.66, "HISS": 3.63, "DD-PBE0": 3.6, "DD-RSH-CAM": 4.32, "G₀W₀ on r²SCAN": 3.05}, {"member": "In:Ga:Zn = 2:2:1, cooled at 10 K/ps", "note": "r²SCAN's standard error over 8 cells is 0.04. The two DD hybrids take 1/ε∞ = 0.278.", "r²SCAN": 1.39, "TASK": 2.37, "HSE06": 2.51, "HISS": 3.44, "DD-PBE0": 3.48, "DD-RSH-CAM": 4.27, "G₀W₀ on r²SCAN": 2.97}, {"member": "In:Ga:Zn = 1:1:1, cooled at 10 K/ps", "note": "r²SCAN's standard error over 8 cells is 0.04. The two DD hybrids take 1/ε∞ = 0.276.", "r²SCAN": 1.37, "TASK": 2.33, "HSE06": 2.49, "HISS": 3.39, "DD-PBE0": 3.43, "DD-RSH-CAM": 4.22, "G₀W₀ on r²SCAN": 2.95}, {"member": "In:Ga:Zn = 1:1:2, cooled at 30 K/ps", "note": "r²SCAN's standard error over 8 cells is 0.02. The two DD hybrids take 1/ε∞ = 0.28.", "r²SCAN": 1.36, "TASK": 2.32, "HSE06": 2.49, "HISS": 3.4, "DD-PBE0": 3.48, "DD-RSH-CAM": 4.29, "G₀W₀ on r²SCAN": 2.95}, {"member": "In:Ga:Zn = 1:1:4, cooled at 10 K/ps", "note": "r²SCAN's standard error over 6 cells is 0.02. The two DD hybrids take 1/ε∞ = 0.272.", "r²SCAN": 1.21, "TASK": 2.15, "HSE06": 2.37, "HISS": 3.27, "DD-PBE0": 3.28, "DD-RSH-CAM": 4.14, "G₀W₀ on r²SCAN": 2.82}], "agreement": {"margin": 0.1, "all methods": {"on_each_member's_sign": {"agree": 5, "disagree": 0}, "on_each_pair's_order": {"agree": 3, "disagree": 0, "too_close_to_tell": 7}}, "TASK against r²SCAN": {"on_each_member's_sign": {"agree": 5, "disagree": 0}, "on_each_pair's_order": {"agree": 7, "disagree": 0, "too_close_to_tell": 3}, "mean_difference": 0.972, "mean_absolute_difference_as_percent_of_the_mean_size": 70.0, "mean_absolute_difference_in_changes_between_members_as_percent_of_their_mean_size": 21.7}, "HSE06 against r²SCAN": {"on_each_member's_sign": {"agree": 5, "disagree": 0}, "on_each_pair's_order": {"agree": 7, "disagree": 0, "too_close_to_tell": 3}, "mean_difference": 1.12, "mean_absolute_difference_as_percent_of_the_mean_size": 80.4, "mean_absolute_difference_in_changes_between_members_as_percent_of_their_mean_size": 27.7}, "HISS against r²SCAN": {"on_each_member's_sign": {"agree": 5, "disagree": 0}, "on_each_pair's_order": {"agree": 7, "disagree": 0, "too_close_to_tell": 3}, "mean_difference": 2.04, "mean_absolute_difference_as_percent_of_the_mean_size": 146.8, "mean_absolute_difference_in_changes_between_members_as_percent_of_their_mean_size": 13.3}, "DD-PBE0 against r²SCAN": {"on_each_member's_sign": {"agree": 5, "disagree": 0}, "on_each_pair's_order": {"agree": 7, "disagree": 0, "too_close_to_tell": 3}, "mean_difference": 2.07, "mean_absolute_difference_as_percent_of_the_mean_size": 148.8, "mean_absolute_difference_in_changes_between_members_as_percent_of_their_mean_size": 34.9}, "DD-RSH-CAM against r²SCAN": {"on_each_member's_sign": {"agree": 5, "disagree": 0}, "on_each_pair's_order": {"agree": 3, "disagree": 0, "too_close_to_tell": 7}, "mean_difference": 2.86, "mean_absolute_difference_as_percent_of_the_mean_size": 206.1, "mean_absolute_difference_in_changes_between_members_as_percent_of_their_mean_size": 62.7}, "G₀W₀ on r²SCAN against r²SCAN": {"on_each_member's_sign": {"agree": 5, "disagree": 0}, "on_each_pair's_order": {"agree": 4, "disagree": 0, "too_close_to_tell": 6}, "mean_difference": 1.56, "mean_absolute_difference_as_percent_of_the_mean_size": 112.4, "mean_absolute_difference_in_changes_between_members_as_percent_of_their_mean_size": 42.2}}}, {"quantity": "valence edge against a reference at the O atoms, in eV", "methods_and_checks": ["Plane-wave PAW calculations in the DFT code, on periodic amorphous cells of about 72 metal atoms, which a learned potential quenched and r²SCAN relaxed. The other methods are single points there, and the nuclei are at rest. DD-PBE0 has 1/ε∞ of exact exchange, and HISS is a double range-separated hybrid. DD-RSH-CAM has Thomas and Fermi's range here, counting the d shells, which isn't fitted to ε(q) as the published method's is. Each value is from six to eight cells, which the methods share, so they can agree on a difference that is only the cells' scatter. Cells that began to crystallise were dropped, and r²SCAN aged the rest by keeping the lower forms that passing defects set off. Real films are sputtered or grown, and not quenched. An edge's zero is the electrostatic potential within 0.5 Å of the O nuclei, less the free atom's, as a mean. It depends on the PAW datasets, so only changes between films in one method mean anything. Those aren't band offsets, since the zero moves with O's neighbours, as a core level does. Before any ageing, eight cells of InGaZnO₄ that were three times as large had mean gaps at Γ 11 ± 4% narrower in r²SCAN and 7 ± 2% in HSE06 than eight of this size (with standard errors). So the gap isn't converged in size, probably since a larger cell holds a deeper tail state."], "members": [{"member": "In:Ga:Zn = 1:1:0, cooled at 10 K/ps", "note": "r²SCAN's standard error over 8 cells is 0.05. The two DD hybrids take 1/ε∞ = 0.275.", "r²SCAN": -10.37, "TASK": -10.91, "HSE06": -11.12, "HISS": -12.18, "DD-PBE0": -11.72, "DD-RSH-CAM": -12.46}, {"member": "In:Ga:Zn = 2:2:1, cooled at 10 K/ps", "note": "r²SCAN's standard error over 8 cells is 0.04. The two DD hybrids take 1/ε∞ = 0.278.", "r²SCAN": -10.16, "TASK": -10.66, "HSE06": -10.99, "HISS": -12.02, "DD-PBE0": -11.61, "DD-RSH-CAM": -12.42}, {"member": "In:Ga:Zn = 1:1:1, cooled at 10 K/ps", "note": "r²SCAN's standard error over 8 cells is 0.03. The two DD hybrids take 1/ε∞ = 0.276.", "r²SCAN": -10.15, "TASK": -10.63, "HSE06": -10.97, "HISS": -11.97, "DD-PBE0": -11.57, "DD-RSH-CAM": -12.38}, {"member": "In:Ga:Zn = 1:1:2, cooled at 30 K/ps", "note": "r²SCAN's standard error over 8 cells is 0.009. The two DD hybrids take 1/ε∞ = 0.28.", "r²SCAN": -10.12, "TASK": -10.61, "HSE06": -10.96, "HISS": -11.98, "DD-PBE0": -11.59, "DD-RSH-CAM": -12.44}, {"member": "In:Ga:Zn = 1:1:4, cooled at 10 K/ps", "note": "r²SCAN's standard error over 6 cells is 0.02. The two DD hybrids take 1/ε∞ = 0.272.", "r²SCAN": -10.04, "TASK": -10.53, "HSE06": -10.91, "HISS": -11.92, "DD-PBE0": -11.49, "DD-RSH-CAM": -12.38}], "agreement": {"margin": 0.09, "all methods": {"on_each_member's_sign": {"agree": 5, "disagree": 0}, "on_each_pair's_order": {"agree": 0, "disagree": 0, "too_close_to_tell": 10}}, "TASK against r²SCAN": {"on_each_member's_sign": {"agree": 5, "disagree": 0}, "on_each_pair's_order": {"agree": 6, "disagree": 0, "too_close_to_tell": 4}, "mean_difference": -0.5, "mean_absolute_difference_as_percent_of_the_mean_size": 4.9, "mean_absolute_difference_in_changes_between_members_as_percent_of_their_mean_size": 18.6}, "HSE06 against r²SCAN": {"on_each_member's_sign": {"agree": 5, "disagree": 0}, "on_each_pair's_order": {"agree": 4, "disagree": 0, "too_close_to_tell": 6}, "mean_difference": -0.822, "mean_absolute_difference_as_percent_of_the_mean_size": 8.1, "mean_absolute_difference_in_changes_between_members_as_percent_of_their_mean_size": 37.1}, "HISS against r²SCAN": {"on_each_member's_sign": {"agree": 5, "disagree": 0}, "on_each_pair's_order": {"agree": 5, "disagree": 0, "too_close_to_tell": 5}, "mean_difference": -1.85, "mean_absolute_difference_as_percent_of_the_mean_size": 18.2, "mean_absolute_difference_in_changes_between_members_as_percent_of_their_mean_size": 25.7}, "DD-PBE0 against r²SCAN": {"on_each_member's_sign": {"agree": 5, "disagree": 0}, "on_each_pair's_order": {"agree": 5, "disagree": 0, "too_close_to_tell": 5}, "mean_difference": -1.43, "mean_absolute_difference_as_percent_of_the_mean_size": 14.0, "mean_absolute_difference_in_changes_between_members_as_percent_of_their_mean_size": 38.6}, "DD-RSH-CAM against r²SCAN": {"on_each_member's_sign": {"agree": 5, "disagree": 0}, "on_each_pair's_order": {"agree": 0, "disagree": 0, "too_close_to_tell": 10}, "mean_difference": -2.25, "mean_absolute_difference_as_percent_of_the_mean_size": 22.1, "mean_absolute_difference_in_changes_between_members_as_percent_of_their_mean_size": 84.3}}}, {"quantity": "conduction edge against a reference at the O atoms, in eV", "methods_and_checks": ["Plane-wave PAW calculations in the DFT code, on periodic amorphous cells of about 72 metal atoms, which a learned potential quenched and r²SCAN relaxed. The other methods are single points there, and the nuclei are at rest. DD-PBE0 has 1/ε∞ of exact exchange, and HISS is a double range-separated hybrid. DD-RSH-CAM has Thomas and Fermi's range here, counting the d shells, which isn't fitted to ε(q) as the published method's is. Each value is from six to eight cells, which the methods share, so they can agree on a difference that is only the cells' scatter. Cells that began to crystallise were dropped, and r²SCAN aged the rest by keeping the lower forms that passing defects set off. Real films are sputtered or grown, and not quenched. An edge's zero is the electrostatic potential within 0.5 Å of the O nuclei, less the free atom's, as a mean. It depends on the PAW datasets, so only changes between films in one method mean anything. Those aren't band offsets, since the zero moves with O's neighbours, as a core level does."], "members": [{"member": "In:Ga:Zn = 1:1:0, cooled at 10 K/ps", "note": "r²SCAN's standard error over 8 cells is 0.006. The two DD hybrids take 1/ε∞ = 0.275.", "r²SCAN": -8.76, "TASK": -8.28, "HSE06": -8.47, "HISS": -8.55, "DD-PBE0": -8.12, "DD-RSH-CAM": -8.14}, {"member": "In:Ga:Zn = 2:2:1, cooled at 10 K/ps", "note": "r²SCAN's standard error over 8 cells is 0.01. The two DD hybrids take 1/ε∞ = 0.278.", "r²SCAN": -8.77, "TASK": -8.29, "HSE06": -8.48, "HISS": -8.58, "DD-PBE0": -8.13, "DD-RSH-CAM": -8.15}, {"member": "In:Ga:Zn = 1:1:1, cooled at 10 K/ps", "note": "r²SCAN's standard error over 8 cells is 0.01. The two DD hybrids take 1/ε∞ = 0.276.", "r²SCAN": -8.77, "TASK": -8.3, "HSE06": -8.48, "HISS": -8.58, "DD-PBE0": -8.13, "DD-RSH-CAM": -8.16}, {"member": "In:Ga:Zn = 1:1:2, cooled at 30 K/ps", "note": "r²SCAN's standard error over 8 cells is 0.01. The two DD hybrids take 1/ε∞ = 0.28.", "r²SCAN": -8.77, "TASK": -8.29, "HSE06": -8.47, "HISS": -8.58, "DD-PBE0": -8.12, "DD-RSH-CAM": -8.15}, {"member": "In:Ga:Zn = 1:1:4, cooled at 10 K/ps", "note": "r²SCAN's standard error over 6 cells is 0.01. The two DD hybrids take 1/ε∞ = 0.272.", "r²SCAN": -8.83, "TASK": -8.38, "HSE06": -8.54, "HISS": -8.65, "DD-PBE0": -8.2, "DD-RSH-CAM": -8.24}], "agreement": {"margin": 0.03, "all methods": {"on_each_member's_sign": {"agree": 5, "disagree": 0}, "on_each_pair's_order": {"agree": 4, "disagree": 0, "too_close_to_tell": 6}}, "TASK against r²SCAN": {"on_each_member's_sign": {"agree": 5, "disagree": 0}, "on_each_pair's_order": {"agree": 4, "disagree": 0, "too_close_to_tell": 6}, "mean_difference": 0.472, "mean_absolute_difference_as_percent_of_the_mean_size": 5.4, "mean_absolute_difference_in_changes_between_members_as_percent_of_their_mean_size": null}, "HSE06 against r²SCAN": {"on_each_member's_sign": {"agree": 5, "disagree": 0}, "on_each_pair's_order": {"agree": 4, "disagree": 0, "too_close_to_tell": 6}, "mean_difference": 0.292, "mean_absolute_difference_as_percent_of_the_mean_size": 3.3, "mean_absolute_difference_in_changes_between_members_as_percent_of_their_mean_size": null}, "HISS against r²SCAN": {"on_each_member's_sign": {"agree": 5, "disagree": 0}, "on_each_pair's_order": {"agree": 4, "disagree": 0, "too_close_to_tell": 6}, "mean_difference": 0.192, "mean_absolute_difference_as_percent_of_the_mean_size": 2.2, "mean_absolute_difference_in_changes_between_members_as_percent_of_their_mean_size": null}, "DD-PBE0 against r²SCAN": {"on_each_member's_sign": {"agree": 5, "disagree": 0}, "on_each_pair's_order": {"agree": 4, "disagree": 0, "too_close_to_tell": 6}, "mean_difference": 0.64, "mean_absolute_difference_as_percent_of_the_mean_size": 7.3, "mean_absolute_difference_in_changes_between_members_as_percent_of_their_mean_size": null}, "DD-RSH-CAM against r²SCAN": {"on_each_member's_sign": {"agree": 5, "disagree": 0}, "on_each_pair's_order": {"agree": 4, "disagree": 0, "too_close_to_tell": 6}, "mean_difference": 0.612, "mean_absolute_difference_as_percent_of_the_mean_size": 7.0, "mean_absolute_difference_in_changes_between_members_as_percent_of_their_mean_size": null}}}, {"quantity": "electron's effective mass, in m₀", "methods_and_checks": ["Plane-wave PAW calculations in the DFT code, on periodic amorphous cells of about 72 metal atoms, which a learned potential quenched and r²SCAN relaxed. The other methods are single points there, and the nuclei are at rest. Each value is from six to eight cells, which the methods share, so they can agree on a difference that is only the cells' scatter. Cells that began to crystallise were dropped, and r²SCAN aged the rest by keeping the lower forms that passing defects set off. Real films are sputtered or grown, and not quenched. The mass is the mean of three at the conduction band's minimum, with no carriers."], "members": [{"member": "In:Ga:Zn = 1:1:0, cooled at 10 K/ps", "note": "r²SCAN's standard error over 8 cells is 0.001.", "r²SCAN": 0.237, "TASK": 0.29, "HSE06": 0.257}, {"member": "In:Ga:Zn = 2:2:1, cooled at 10 K/ps", "note": "r²SCAN's standard error over 8 cells is 0.002.", "r²SCAN": 0.238, "TASK": 0.294, "HSE06": 0.262}, {"member": "In:Ga:Zn = 1:1:1, cooled at 10 K/ps", "note": "r²SCAN's standard error over 8 cells is 0.001.", "r²SCAN": 0.235, "TASK": 0.292, "HSE06": 0.261}, {"member": "In:Ga:Zn = 1:1:2, cooled at 30 K/ps", "note": "r²SCAN's standard error over 8 cells is 0.002.", "r²SCAN": 0.238, "TASK": 0.299, "HSE06": 0.268}, {"member": "In:Ga:Zn = 1:1:4, cooled at 10 K/ps", "note": "r²SCAN's standard error over 6 cells is 0.002.", "r²SCAN": 0.222, "TASK": 0.284, "HSE06": 0.258}], "agreement": {"margin": 0.004, "all methods": {"on_each_member's_sign": {"agree": 5, "disagree": 0}, "on_each_pair's_order": {"agree": 1, "disagree": 0, "too_close_to_tell": 9}}, "TASK against r²SCAN": {"on_each_member's_sign": {"agree": 5, "disagree": 0}, "on_each_pair's_order": {"agree": 4, "disagree": 0, "too_close_to_tell": 6}, "mean_difference": 0.0578, "mean_absolute_difference_as_percent_of_the_mean_size": 24.7, "mean_absolute_difference_in_changes_between_members_as_percent_of_their_mean_size": 65.7}, "HSE06 against r²SCAN": {"on_each_member's_sign": {"agree": 5, "disagree": 0}, "on_each_pair's_order": {"agree": 1, "disagree": 0, "too_close_to_tell": 9}, "mean_difference": 0.0272, "mean_absolute_difference_as_percent_of_the_mean_size": 11.6, "mean_absolute_difference_in_changes_between_members_as_percent_of_their_mean_size": 108.6}}}, {"quantity": "optical permittivity ε∞", "methods_and_checks": ["Plane-wave PAW calculations in the DFT code, on periodic amorphous cells of about 72 metal atoms, which a learned potential quenched and r²SCAN relaxed. The other methods are single points there, and the nuclei are at rest. Each value is from six to eight cells, which the methods share, so they can agree on a difference that is only the cells' scatter. Cells that began to crystallise were dropped, and r²SCAN aged the rest by keeping the lower forms that passing defects set off. Real films are sputtered or grown, and not quenched. DD-PBE0's share of exact exchange is here 1.11 over r²SCAN's ε∞ of the cell."], "members": [{"member": "In:Ga:Zn = 1:1:0, cooled at 10 K/ps", "note": "r²SCAN's standard error over 8 cells is 0.01.", "r²SCAN": 3.98, "DD-PBE0": 3.63}, {"member": "In:Ga:Zn = 2:2:1, cooled at 10 K/ps", "note": "r²SCAN's standard error over 8 cells is 0.03.", "r²SCAN": 3.99, "DD-PBE0": 3.6}, {"member": "In:Ga:Zn = 1:1:1, cooled at 10 K/ps", "note": "r²SCAN's standard error over 8 cells is 0.02.", "r²SCAN": 4.03, "DD-PBE0": 3.62}, {"member": "In:Ga:Zn = 1:1:2, cooled at 30 K/ps", "note": "r²SCAN's standard error over 8 cells is 0.03.", "r²SCAN": 4.01, "DD-PBE0": 3.57}, {"member": "In:Ga:Zn = 1:1:4, cooled at 10 K/ps", "note": "r²SCAN's standard error over 6 cells is 0.02.", "r²SCAN": 4.17, "DD-PBE0": 3.67}], "agreement": {"margin": 0.05, "DD-PBE0 against r²SCAN": {"on_each_member's_sign": {"agree": 5, "disagree": 0}, "on_each_pair's_order": {"agree": 2, "disagree": 0, "too_close_to_tell": 8}, "mean_difference": -0.418, "mean_absolute_difference_as_percent_of_the_mean_size": 10.4, "mean_absolute_difference_in_changes_between_members_as_percent_of_their_mean_size": 83.3}}}, {"quantity": "ions' part of the static permittivity", "methods_and_checks": ["Plane-wave PAW calculations in the DFT code, on periodic amorphous cells of about 72 metal atoms, which a learned potential quenched and r²SCAN relaxed. The other methods are single points there, and the nuclei are at rest. Each value is from six to eight cells, which the methods share, so they can agree on a difference that is only the cells' scatter. Cells that began to crystallise were dropped, and r²SCAN aged the rest by keeping the lower forms that passing defects set off. Real films are sputtered or grown, and not quenched. The ions' part is harmonic and at fixed strain, and one soft mode can raise it greatly, so a film's is its cells' median."], "members": [{"member": "In:Ga:Zn = 1:1:0, cooled at 10 K/ps", "note": "r²SCAN's standard error over 8 cells is 0.2.", "r²SCAN": 9.3}, {"member": "In:Ga:Zn = 2:2:1, cooled at 10 K/ps", "note": "r²SCAN's standard error over 8 cells is 0.4.", "r²SCAN": 8.9}, {"member": "In:Ga:Zn = 1:1:1, cooled at 10 K/ps", "note": "r²SCAN's standard error over 8 cells is 0.3.", "r²SCAN": 9.5}, {"member": "In:Ga:Zn = 1:1:2, cooled at 30 K/ps", "note": "r²SCAN's standard error over 8 cells is 0.4.", "r²SCAN": 8.0}, {"member": "In:Ga:Zn = 1:1:4, cooled at 10 K/ps", "note": "r²SCAN's standard error over 6 cells is 0.2.", "r²SCAN": 8.6}]}, {"quantity": "density, in g/cm³", "methods_and_checks": ["Plane-wave PAW calculations in the DFT code, on periodic amorphous cells of about 72 metal atoms, which a learned potential quenched and r²SCAN relaxed. The other methods are single points there, and the nuclei are at rest. Each value is from six to eight cells, which the methods share, so they can agree on a difference that is only the cells' scatter. Cells that began to crystallise were dropped, and r²SCAN aged the rest by keeping the lower forms that passing defects set off. Real films are sputtered or grown, and not quenched."], "members": [{"member": "In:Ga:Zn = 1:1:0, cooled at 10 K/ps", "note": "r²SCAN's standard error over 8 cells is 0.03.", "r²SCAN": 6.02}, {"member": "In:Ga:Zn = 2:2:1, cooled at 10 K/ps", "note": "r²SCAN's standard error over 8 cells is 0.04.", "r²SCAN": 5.88}, {"member": "In:Ga:Zn = 1:1:1, cooled at 10 K/ps", "note": "r²SCAN's standard error over 8 cells is 0.03.", "r²SCAN": 5.84}, {"member": "In:Ga:Zn = 1:1:2, cooled at 30 K/ps", "note": "r²SCAN's standard error over 8 cells is 0.04.", "r²SCAN": 5.67}, {"member": "In:Ga:Zn = 1:1:4, cooled at 10 K/ps", "note": "r²SCAN's standard error over 6 cells is 0.02.", "r²SCAN": 5.7}]}, {"quantity": "mean In–O bond, in Å", "methods_and_checks": ["Plane-wave PAW calculations in the DFT code, on periodic amorphous cells of about 72 metal atoms, which a learned potential quenched and r²SCAN relaxed. The other methods are single points there, and the nuclei are at rest. Each value is from six to eight cells, which the methods share, so they can agree on a difference that is only the cells' scatter. Cells that began to crystallise were dropped, and r²SCAN aged the rest by keeping the lower forms that passing defects set off. Real films are sputtered or grown, and not quenched. A metal atom is bonded to each O within 2.65 Å for In, 2.4 for Ga and 2.5 for Zn."], "members": [{"member": "In:Ga:Zn = 1:1:0, cooled at 10 K/ps", "note": "r²SCAN's standard error over 8 cells is 0.003.", "r²SCAN": 2.178}, {"member": "In:Ga:Zn = 2:2:1, cooled at 10 K/ps", "note": "r²SCAN's standard error over 8 cells is 0.004.", "r²SCAN": 2.181}, {"member": "In:Ga:Zn = 1:1:1, cooled at 10 K/ps", "note": "r²SCAN's standard error over 8 cells is 0.003.", "r²SCAN": 2.178}, {"member": "In:Ga:Zn = 1:1:2, cooled at 30 K/ps", "note": "r²SCAN's standard error over 8 cells is 0.002.", "r²SCAN": 2.174}, {"member": "In:Ga:Zn = 1:1:4, cooled at 10 K/ps", "note": "r²SCAN's standard error over 6 cells is 0.007.", "r²SCAN": 2.178}]}, {"quantity": "mean Ga–O bond, in Å", "methods_and_checks": ["Plane-wave PAW calculations in the DFT code, on periodic amorphous cells of about 72 metal atoms, which a learned potential quenched and r²SCAN relaxed. The other methods are single points there, and the nuclei are at rest. Each value is from six to eight cells, which the methods share, so they can agree on a difference that is only the cells' scatter. Cells that began to crystallise were dropped, and r²SCAN aged the rest by keeping the lower forms that passing defects set off. Real films are sputtered or grown, and not quenched. A metal atom is bonded to each O within 2.65 Å for In, 2.4 for Ga and 2.5 for Zn."], "members": [{"member": "In:Ga:Zn = 1:1:0, cooled at 10 K/ps", "note": "r²SCAN's standard error over 8 cells is 0.004.", "r²SCAN": 1.901}, {"member": "In:Ga:Zn = 2:2:1, cooled at 10 K/ps", "note": "r²SCAN's standard error over 8 cells is 0.005.", "r²SCAN": 1.888}, {"member": "In:Ga:Zn = 1:1:1, cooled at 10 K/ps", "note": "r²SCAN's standard error over 8 cells is 0.005.", "r²SCAN": 1.89}, {"member": "In:Ga:Zn = 1:1:2, cooled at 30 K/ps", "note": "r²SCAN's standard error over 8 cells is 0.004.", "r²SCAN": 1.871}, {"member": "In:Ga:Zn = 1:1:4, cooled at 10 K/ps", "note": "r²SCAN's standard error over 6 cells is 0.005.", "r²SCAN": 1.863}]}, {"quantity": "mean number of bonds of In", "methods_and_checks": ["Plane-wave PAW calculations in the DFT code, on periodic amorphous cells of about 72 metal atoms, which a learned potential quenched and r²SCAN relaxed. The other methods are single points there, and the nuclei are at rest. Each value is from six to eight cells, which the methods share, so they can agree on a difference that is only the cells' scatter. Cells that began to crystallise were dropped, and r²SCAN aged the rest by keeping the lower forms that passing defects set off. Real films are sputtered or grown, and not quenched. A metal atom is bonded to each O within 2.65 Å for In, 2.4 for Ga and 2.5 for Zn."], "members": [{"member": "In:Ga:Zn = 1:1:0, cooled at 10 K/ps", "note": "r²SCAN's standard error over 8 cells is 0.04.", "r²SCAN": 5.52}, {"member": "In:Ga:Zn = 2:2:1, cooled at 10 K/ps", "note": "r²SCAN's standard error over 8 cells is 0.05.", "r²SCAN": 5.48}, {"member": "In:Ga:Zn = 1:1:1, cooled at 10 K/ps", "note": "r²SCAN's standard error over 8 cells is 0.04.", "r²SCAN": 5.47}, {"member": "In:Ga:Zn = 1:1:2, cooled at 30 K/ps", "note": "r²SCAN's standard error over 8 cells is 0.04.", "r²SCAN": 5.43}, {"member": "In:Ga:Zn = 1:1:4, cooled at 10 K/ps", "note": "r²SCAN's standard error over 6 cells is 0.09.", "r²SCAN": 5.33}]}, {"quantity": "mean number of bonds of Ga", "methods_and_checks": ["Plane-wave PAW calculations in the DFT code, on periodic amorphous cells of about 72 metal atoms, which a learned potential quenched and r²SCAN relaxed. The other methods are single points there, and the nuclei are at rest. Each value is from six to eight cells, which the methods share, so they can agree on a difference that is only the cells' scatter. Cells that began to crystallise were dropped, and r²SCAN aged the rest by keeping the lower forms that passing defects set off. Real films are sputtered or grown, and not quenched. A metal atom is bonded to each O within 2.65 Å for In, 2.4 for Ga and 2.5 for Zn."], "members": [{"member": "In:Ga:Zn = 1:1:0, cooled at 10 K/ps", "note": "r²SCAN's standard error over 8 cells is 0.04.", "r²SCAN": 4.44}, {"member": "In:Ga:Zn = 2:2:1, cooled at 10 K/ps", "note": "r²SCAN's standard error over 8 cells is 0.04.", "r²SCAN": 4.32}, {"member": "In:Ga:Zn = 1:1:1, cooled at 10 K/ps", "note": "r²SCAN's standard error over 8 cells is 0.06.", "r²SCAN": 4.34}, {"member": "In:Ga:Zn = 1:1:2, cooled at 30 K/ps", "note": "r²SCAN's standard error over 8 cells is 0.03.", "r²SCAN": 4.15}, {"member": "In:Ga:Zn = 1:1:4, cooled at 10 K/ps", "note": "r²SCAN's standard error over 6 cells is 0.04.", "r²SCAN": 4.1}]}, {"quantity": "mean number of bonds of O", "methods_and_checks": ["Plane-wave PAW calculations in the DFT code, on periodic amorphous cells of about 72 metal atoms, which a learned potential quenched and r²SCAN relaxed. The other methods are single points there, and the nuclei are at rest. Each value is from six to eight cells, which the methods share, so they can agree on a difference that is only the cells' scatter. Cells that began to crystallise were dropped, and r²SCAN aged the rest by keeping the lower forms that passing defects set off. Real films are sputtered or grown, and not quenched. A metal atom is bonded to each O within 2.65 Å for In, 2.4 for Ga and 2.5 for Zn."], "members": [{"member": "In:Ga:Zn = 1:1:0, cooled at 10 K/ps", "note": "r²SCAN's standard error over 8 cells is 0.02.", "r²SCAN": 3.32}, {"member": "In:Ga:Zn = 2:2:1, cooled at 10 K/ps", "note": "r²SCAN's standard error over 8 cells is 0.02.", "r²SCAN": 3.41}, {"member": "In:Ga:Zn = 1:1:1, cooled at 10 K/ps", "note": "r²SCAN's standard error over 8 cells is 0.03.", "r²SCAN": 3.52}, {"member": "In:Ga:Zn = 1:1:2, cooled at 30 K/ps", "note": "r²SCAN's standard error over 8 cells is 0.01.", "r²SCAN": 3.57}, {"member": "In:Ga:Zn = 1:1:4, cooled at 10 K/ps", "note": "r²SCAN's standard error over 6 cells is 0.01.", "r²SCAN": 3.71}]}, {"quantity": "mean Zn–O bond, in Å", "methods_and_checks": ["Plane-wave PAW calculations in the DFT code, on periodic amorphous cells of about 72 metal atoms, which a learned potential quenched and r²SCAN relaxed. The other methods are single points there, and the nuclei are at rest. Each value is from six to eight cells, which the methods share, so they can agree on a difference that is only the cells' scatter. Cells that began to crystallise were dropped, and r²SCAN aged the rest by keeping the lower forms that passing defects set off. Real films are sputtered or grown, and not quenched. A metal atom is bonded to each O within 2.65 Å for In, 2.4 for Ga and 2.5 for Zn."], "members": [{"member": "In:Ga:Zn = 2:2:1, cooled at 10 K/ps", "note": "r²SCAN's standard error over 8 cells is 0.006.", "r²SCAN": 2.015}, {"member": "In:Ga:Zn = 1:1:1, cooled at 10 K/ps", "note": "r²SCAN's standard error over 8 cells is 0.006.", "r²SCAN": 2.019}, {"member": "In:Ga:Zn = 1:1:2, cooled at 30 K/ps", "note": "r²SCAN's standard error over 8 cells is 0.003.", "r²SCAN": 2.006}, {"member": "In:Ga:Zn = 1:1:4, cooled at 10 K/ps", "note": "r²SCAN's standard error over 6 cells is 0.002.", "r²SCAN": 2.005}]}, {"quantity": "mean number of bonds of Zn", "methods_and_checks": ["Plane-wave PAW calculations in the DFT code, on periodic amorphous cells of about 72 metal atoms, which a learned potential quenched and r²SCAN relaxed. The other methods are single points there, and the nuclei are at rest. Each value is from six to eight cells, which the methods share, so they can agree on a difference that is only the cells' scatter. Cells that began to crystallise were dropped, and r²SCAN aged the rest by keeping the lower forms that passing defects set off. Real films are sputtered or grown, and not quenched. A metal atom is bonded to each O within 2.65 Å for In, 2.4 for Ga and 2.5 for Zn."], "members": [{"member": "In:Ga:Zn = 2:2:1, cooled at 10 K/ps", "note": "r²SCAN's standard error over 8 cells is 0.05.", "r²SCAN": 4.25}, {"member": "In:Ga:Zn = 1:1:1, cooled at 10 K/ps", "note": "r²SCAN's standard error over 8 cells is 0.06.", "r²SCAN": 4.27}, {"member": "In:Ga:Zn = 1:1:2, cooled at 30 K/ps", "note": "r²SCAN's standard error over 8 cells is 0.03.", "r²SCAN": 4.14}, {"member": "In:Ga:Zn = 1:1:4, cooled at 10 K/ps", "note": "r²SCAN's standard error over 6 cells is 0.01.", "r²SCAN": 4.14}]}]}